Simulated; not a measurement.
{"series": "A metal's adatom takes a ligand from the terrace and desorbs (the element that it takes: F; the atoms of that element that it already has: 1; its other ligands, which are O atoms: 2; the atoms of that element on the cell's terrace: 1)", "what_changes": "the metal and its face", "about": "These values are gathered from the members' own records, and the series may have further members that aren't given here. A pair of members is compared in the methods that have both. The methods disagree on it if two put it in opposite orders, each by more than any stated margin, and it's otherwise too close to tell if one is within that margin. Signs are counted likewise. A percentage is null where the mean size is within the margin. Agreement between methods doesn't show that they're right.", "quantities": [{"quantity": "the barrier to the ligand's uptake, from the lowest earlier minimum, in eV"}, {"quantity": "the reaction energy of the ligand's uptake, to the lowest adsorbed product found, in eV", "methods_and_checks": [{"for": ["Mo on Mo(110)", "Ru on Ru(0001)", "W on W(110)"], "about": "Plane-wave PAW DFT on slabs in the DFT code, with no zero-point terms. A learned potential proposed the structures, r²SCAN+rVV10 converged them, and any other method is a single point on those. This sort of step hasn't been checked against measurements. In a related check of 14 measured bonds of H, O, Cl and I atoms to metals, r²SCAN+rVV10 overbound by a mean 12% (28% in the four with a halogen), where RPBE erred by 5%. RPBE has no dispersion term, so can put a state that dispersion binds, as it does a large adsorbed molecule, far too high. The methods' agreement is therefore also counted without it."}, {"for": ["Ru on Ru(10-10)"], "about": "Plane-wave PAW DFT on slabs in the DFT code, with no zero-point terms. A learned potential proposed the structures, r²SCAN+rVV10 converged them, and any other method is a single point on those. This sort of step hasn't been checked against measurements. In a related check of 14 measured bonds of H, O, Cl and I atoms to metals, r²SCAN+rVV10 overbound by a mean 12% (28% in the four with a halogen), where RPBE erred by 5%. The methods' agreement is therefore also counted without them."}]}, {"quantity": "the desorption energy of the lowest adsorbed product found, in eV", "methods_and_checks": [{"for": ["Mo on Mo(110)", "Ru on Ru(0001)", "W on W(110)"], "about": "Plane-wave PAW DFT on slabs in the DFT code, with no zero-point terms. A learned potential proposed the structures, r²SCAN+rVV10 converged them, and any other method is a single point on those. This sort of step hasn't been checked against measurements. In a related check of 14 measured bonds of H, O, Cl and I atoms to metals, r²SCAN+rVV10 overbound by a mean 12% (28% in the four with a halogen), where RPBE erred by 5%. RPBE has no dispersion term, so can put a state that dispersion binds, as it does a large adsorbed molecule, far too high. The methods' agreement is therefore also counted without it."}, {"for": ["Ru on Ru(10-10)"], "about": "Plane-wave PAW DFT on slabs in the DFT code, with no zero-point terms. A learned potential proposed the structures, r²SCAN+rVV10 converged them, and any other method is a single point on those. This sort of step hasn't been checked against measurements. In a related check of 14 measured bonds of H, O, Cl and I atoms to metals, r²SCAN+rVV10 overbound by a mean 12% (28% in the four with a halogen), where RPBE erred by 5%. The methods' agreement is therefore also counted without them."}], "agreement": {"margin": 0.03, "all methods but RPBE": {"on_each_pair's_order": {"agree": 6, "disagree": 0}}, "all methods": {"on_each_pair's_order": {"agree": 5, "disagree": 0, "too_close_to_tell": 1}}, "rev-vdW-DF2 against r²SCAN+rVV10": {"on_each_pair's_order": {"agree": 6, "disagree": 0}, "mean_difference": -0.572, "mean_absolute_difference_as_percent_of_the_mean_size": 10.8}, "RPBE against r²SCAN+rVV10": {"on_each_pair's_order": {"agree": 5, "disagree": 0, "too_close_to_tell": 1}, "mean_difference": -2.16, "mean_absolute_difference_as_percent_of_the_mean_size": 40.8}}}, {"quantity": "the reaction energy, to the product in the gas, in eV", "methods_and_checks": [{"for": ["Mo on Mo(110)", "Ru on Ru(0001)", "W on W(110)"], "about": "Plane-wave PAW DFT on slabs in the DFT code, with no zero-point terms. A learned potential proposed the structures, r²SCAN+rVV10 converged them, and any other method is a single point on those. This sort of step hasn't been checked against measurements. In a related check of 14 measured bonds of H, O, Cl and I atoms to metals, r²SCAN+rVV10 overbound by a mean 12% (28% in the four with a halogen), where RPBE erred by 5%. RPBE has no dispersion term, so can put a state that dispersion binds, as it does a large adsorbed molecule, far too high. The methods' agreement is therefore also counted without it."}, {"for": ["Ru on Ru(10-10)"], "about": "Plane-wave PAW DFT on slabs in the DFT code, with no zero-point terms. A learned potential proposed the structures, r²SCAN+rVV10 converged them, and any other method is a single point on those. This sort of step hasn't been checked against measurements. In a related check of 14 measured bonds of H, O, Cl and I atoms to metals, r²SCAN+rVV10 overbound by a mean 12% (28% in the four with a halogen), where RPBE erred by 5%. The methods' agreement is therefore also counted without them."}], "agreement": {"margin": 0.03, "rev-vdW-DF2 against r²SCAN+rVV10": {"on_each_pair's_order": {"agree": 6, "disagree": 0}, "mean_difference": -0.56, "mean_absolute_difference_as_percent_of_the_mean_size": 10.1}, "RPBE against r²SCAN+rVV10": {"on_each_pair's_order": {"agree": 6, "disagree": 0}, "mean_difference": -2.15, "mean_absolute_difference_as_percent_of_the_mean_size": 38.6}}}]}